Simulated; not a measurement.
{"formula": "VAs2O7", "space_group": "P2_1", "property": "electronic permittivity and Born charges", "method": {"name": "HSE06 perturbation theory, with the ions held, on the structure from r²SCAN+U (U = 1 eV on V), in its magnetic order", "program": "dft", "known_error": "In our tests of HSE06 on 15 magnetic insulators, beside four in which it gave no value or didn't finish, the electronic permittivity was typically 6% from the measured one, and no crystal's mean error was much over 10%, except in two compounds of Eu, whose values were 20 and 51% too high."}, "notes": ["The indices and the reflectance, at normal incidence, hold well below the gap and above the vibrations, and the polarisability is by Clausius and Mossotti's relation. A single permittivity is a mean over directions, and the single index and the reflectance follow from the mean electronic permittivity. The principal indices are listed lowest first, and the birefringence is their spread.", "Tensors have x along a and y in the plane of a and b, and a Born tensor is that of the atom at its site's listed position, with a row for each direction of the field. An element's sites are numbered in the structure's order.", "The structure's stability wasn't tested in HSE06.", "The remaining notes are on the crystal's structure and ground state.", "r²SCAN+U can choose the wrong magnetic order, or give one to a crystal that really has none.", "A U can give moments to a compound with one d electron that really has none, as it does the metal SrVO₃, and VO₂, whose ions really pair."], "caution": "Some of these results are doubtful; see the notes after them.", "structure": {"cell": {"a": 4.957, "b": 7.979, "c": 7.265, "beta": 106.88}, "sites": [["V", "2a", 0.2124, 0, 0.2274], ["As", "2a", 0.2184, 0.2722, 0.5931], ["As", "2a", 0.4031, 0.6749, 0.009], ["O", "2a", 0.1099, 0.1698, 0.386], ["O", "2a", 0.0715, 0.8218, 0.3415], ["O", "2a", 0.156, 0.5277, 0.9537], ["O", "2a", 0.2818, 0.8677, 0.0233], ["O", "2a", 0.397, 0.1206, 0.7576], ["O", "2a", 0.3817, 0.1791, 0.1317], ["O", "2a", 0.4179, 0.4414, 0.594]], "relaxed_in": "r²SCAN+U (U = 1 eV on V)", "starting_structure": "a calculated one from the Open Quantum Materials Database"}, "values": {"electronic_permittivity": 3.59, "refractive_index": 1.89, "principal_refractive_indices": [1.833, 1.875, 1.972], "birefringence": 0.138, "reflectance_below_the_gap": 0.095, "electronic_polarisability_Å3_per_formula_unit": 15.2, "electronic_permittivity_tensor": [[3.82, 0, -0.17], [0, 3.51, 0], [-0.17, 0, 3.43]], "born_charges_e": [{"site": "V", "mean": 5.8, "tensor": [[6.42, 1.67, -0.44], [-1.11, 5.83, -0.17], [-0.94, -0.05, 5.16]]}, {"site": "As1", "mean": 4.4, "tensor": [[4.58, 0, -0.5], [-0.69, 4.02, 1.25], [0.16, 0.62, 4.58]]}, {"site": "As2", "mean": 4.31, "tensor": [[4.78, 0.05, -0.12], [-0.85, 4.09, 1.53], [-0.14, 1.32, 4.05]]}, {"site": "O1", "mean": -2.17, "tensor": [[-1.27, 0.4, 0.59], [0.56, -2.3, -1.64], [0.54, -1.77, -2.94]]}, {"site": "O2", "mean": -2.33, "tensor": [[-3.22, -1.7, 1.13], [-1.27, -2.27, 0.91], [0.81, 0.76, -1.5]]}, {"site": "O3", "mean": -2.03, "tensor": [[-2.87, -0.69, -1.13], [-0.8, -1.51, -0.77], [-1.01, -0.68, -1.72]]}, {"site": "O4", "mean": -2.04, "tensor": [[-1.66, 0.71, 0.64], [0.93, -2.76, -1.2], [0.63, -1.16, -1.72]]}, {"site": "O5", "mean": -1.79, "tensor": [[-1.31, 0.11, -0.55], [0.14, -1.36, 0.54], [-0.58, 0.52, -2.71]]}, {"site": "O6", "mean": -2.24, "tensor": [[-2.84, -1.25, 1.14], [-1.14, -2.1, 1.0], [1.17, 0.94, -1.79]]}, {"site": "O7", "mean": -1.9, "tensor": [[-2.62, -0.93, -0.77], [-0.81, -1.64, -0.59], [-0.65, -0.46, -1.43]]}]}, "ground_state": {"method": "r²SCAN+U", "program": "dft", "energy_above_hull_meV_per_atom": 7, "magnetic_order": "antiferromagnetic"}, "notes_on_the_results": {"notes": ["Where the gap without exact exchange is narrow or closed, as it is here, HSE06's electronic permittivity can be far off."]}, "run_times": {"this_property": ["HSE06 single point (40 atoms, 16 k-points, spin-polarised): 30 min on 16 vCPUs (AMD EPYC).", "HSE06 DFPT permittivity and Born charges with their ground state (40 atoms, 16 k-points, further k-points of its own for the field's response, spin-polarised): 17 min on 32 vCPUs (AMD EPYC).", "Together these used 17 vCPU-hours."]}}